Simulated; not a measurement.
{"fragment": "OH", "formula": "HO", "face": "Ir(100)", "about": "Part of a network of reactions for the thermal atomic layer deposition of Ir on itself. The slab was cut from the crystal at rev-vdW-DF2's lattice (a = 3.859 Å), and is 7.7 Å thick, with its lowest 60% of atoms held. In rev-vdW-DF2 its surface energy is 22% above that of the lowest face that was tried, (111). In rev-vdW-DF2's tests of this slab with Cl, CO and an adatom, a finer k-mesh than the energies' moved an energy of adsorption by up to 0.009 eV (0.5%), a wider cell (where the site was the same) by 0.02 eV (0.9%), and more held layers by 0.06 eV (3.3%), where the percentages are of those energies' mean size. This face is as it was cut. A real clean Ir(100) takes on a denser, nearly hexagonal top layer, which many adsorbates undo, and which wasn't calculated.", "method": "Plane-wave PAW DFT. rev-vdW-DF2 made the structures and vibrations, from starts that learned potentials proposed, and r²SCAN+rVV10, optB88-vdW and RPBE are single points on those structures. optB88-vdW is close kin to rev-vdW-DF2, so their agreement shows little, and RPBE has no dispersion, so it binds large fragments too weakly. A star marks what is adsorbed. Each fragment is alone in its cell on a clean face, where a film that grows is crowded and rough. Energies are electronic, with no zero-point energy unless they say so. The slab is Ir80, with its lowest 48 atoms held, in a cell of 1.19 nm² by 22.5 Å, with a dipole correction. Its k-mesh is 2×2 shifted for structures and 3×3 shifted for energies, which are extrapolated from a Gaussian smearing of 0.2 eV. Each energy had a search for lower electronic states. rev-vdW-DF2's also tested for a magnet, and the other methods have spin only where it found one. Free molecules and solids were relaxed in rev-vdW-DF2 too, in cells and meshes of their own, and each method has one cutoff for them and the slab. Atoms count as bonded within 1.22 times the sum of their covalent radii plus 0.1 Å, and hollows of different stacking aren't told apart. Wavenumbers are with the slab held still, so by the reduced mass the stretch of a bond to one of its atoms is too low, by up to about half where that atom is much the lighter.", "search": "The learned potential PET-MAD relaxed 32 starts, which were made by docking it at random sites. It then tried 16 changes to the lowest. Another learned potential relaxed 48 more starts. DFT relaxed 2 of the proposed structures.", "known_errors": ["Against 9 binding energies of H, O and small molecules on Ru, Rh and Ir, derived from measurements, the mean absolute error was 0.33 eV (29% of the mean size) in rev-vdW-DF2, 0.49 (43%) in r²SCAN+rVV10, 0.33 (29%) in optB88-vdW and 0.29 (25%) in RPBE. In rev-vdW-DF2, all of them were too strong. RPBE's error is mostly that of NH₃ and two alkanes, which it binds too weakly or not at all. In rev-vdW-DF2, 7 differences between them of over 0.2 eV (0.61 on average) were 25% off, and 100% had the right sign. So rev-vdW-DF2 missed our pass mark (0.2 eV and 25%, with differences under 50% off and 85% right in sign). Trends between faces are barely tested. No measured case had a halogen, a precursor or a large ligand, or was on Mo or a compound.", "A random 75 early fragments were searched again, about three times as hard and from another seed. In rev-vdW-DF2 that found a state over 0.1 eV lower (3% of a mean formation energy) in 6 of them, by at most 0.8 eV. The larger ones among them had had about 50 to 65 starts on PET-MAD, where later ones have 112."], "formation_energy_eV": {"reaction": "H2O(g) → OH* + 0.5 H2(g)", "rev-vdW-DF2": -0.36, "r²SCAN+rVV10": -0.5, "optB88-vdW": -0.39, "RPBE": 0.09, "range": "0.59 eV, 176% of their mean size (0.14 eV without RPBE)", "signs": "differ, but only by RPBE's"}, "in_rev-vdW-DF2": {"bonded": "O to 2 Ir", "bonds_to_the_slab_Å": {"O1–Ir(s)": [2.1, 2.1]}, "own_bonds_Å": {"O1–H2": 0.98}, "bader_charge_e": -0.4, "bader_charges_e": {"O1": -0.96, "H2": 0.56}, "work_function_eV": {"clean": 5.81, "with_it": 5.65}, "d_band_centre_of_the_bonded_atoms_when_clean_eV": -2.02, "largest_move_of_a_slab_atom_Å": 0.1, "wavenumbers_cm-1": "152 317 419 700 808 3562", "poses_and_their_eV_above_it_on_the_structures_mesh": [["O to 2 Ir", 0.0], ["O to 1 Ir", 0.46]], "structure_Å": "O1 0.00 0.00 1.62; H2 0.00 -0.88 2.04; Ir(s) 1.43 -0.03 0.07; Ir(s) -1.43 -0.03 0.07"}, "run_times": ["a search for a fragment's poses with the learned potential PET-MAD (82 atoms): 119 s on 16 vCPUs (AMD EPYC).", "relaxations with a learned potential, and not DFT (82 atoms): 5 s on one shared H100.", "rev-vdW-DF2 relaxation of a slab, 3 runs (80 to 82 atoms): 58 to 140 s each on 16 vCPUs (Intel Xeon).", "rev-vdW-DF2 single point on a slab, with a search for lower electronic states, 3 runs (80 to 82 atoms): 42 to 1,160 s each on 16 vCPUs (AMD EPYC, Intel Xeon).", "r²SCAN+rVV10 single point on a slab, with a search for lower electronic states, 2 runs (80 to 82 atoms): 184 to 326 s each on 16 vCPUs (AMD EPYC, Intel Xeon).", "optB88-vdW single point on a slab, with a search for lower electronic states, 2 runs (80 to 82 atoms): 99 to 128 s each on 16 vCPUs (Intel Xeon).", "RPBE single point on a slab, with a search for lower electronic states, 2 runs (80 to 82 atoms): 84 to 141 s each on 16 vCPUs (Intel Xeon).", "rev-vdW-DF2 force constants of an adsorbate by finite differences in the DFT code (82 atoms): 488 s on 16 vCPUs (Intel Xeon)."]}